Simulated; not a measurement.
{"series": "the O 1s line of O that is bonded to three Al at an interface, from that of the β-Ga₂O₃ there, by the stack", "what_changes": "the stack, and the atom's own place and strain", "about": "These values are gathered from the members' own records, and the series may have further members that aren't given here. A pair of members is compared in the methods that have both. The methods disagree on it if two put it in opposite orders, each by more than any stated margin, and it's otherwise too close to tell if one is within that margin. Signs are counted likewise. A percentage is null where the mean size is within the margin. Agreement between methods doesn't show that they're right.", "quantities": [{"quantity": "its shift, in eV", "methods_and_checks": ["XPS binding energies by ΔSCF in VASP 6.6.1, with plane waves to 420 eV and PAW potentials, in the screened hybrid HSE06, the meta-GGA r²SCAN and the GGA PBEsol, each self-consistent. A binding energy is the total energy with one core electron taken from one atom, less the ground state's, with the atoms held. The valence electrons relax about the hole. The hole is spherical and has no spin, and the other core electrons are frozen, so there are no multiplets, spin–orbit splittings, satellites or widths. The structures were relaxed beforehand in our DFT code's HSE06. The runs have the one k-point (¼, ¼, ¼). The electron leaves the cell, and the hole's periodic images are removed by this study's own solution of Komsa and Pasquarello's model, with the layers' calculated optical permittivities. That leaves a lone hole at its nearest interface, with the thick layer on each side going on for ever, and with any layer of under 8.5 Å between them as it is. No layer has free carriers. Each binding energy is calculated as a difference from the same line in a gas, and put on an absolute scale by the measured O 1s at 539.9 eV in H₂O (as given in Huang, J. Chem. Theory Comput., 20, 7990, 2024). A shift uses no measured value. The valence edge of β-Ga₂O₃ is its bulk's, at the layer's middle in the clean stack, in each functional's own bands, and a crystal's includes spin–orbit coupling. Its distance from this cell's last filled level is our DFT code's, with r²SCAN's for PBEsol. A measurement from the Fermi level is higher by that level's height over the edge. Against measurements, this study's HSE06 values (r²SCAN's at metals) were off on average by 0.32 eV (28.4%) in 55 shifts of atoms at interfaces or defects (with the right sign in 50 of the 51 of 0.3 eV or more), 0.33 eV (12.1%) in 16 shifts between layers (with the right sign in 16 of the 16 of 0.3 eV or more) and 0.42 eV (42% of a typical shift of 1 eV) in 38 lines counted from another element's or from a metal's Fermi level. Our marks are 25% with nine right signs in ten for each of the first two groups, and 0.5 eV for the third. By those, the first misses. Without GeO₂'s values, whose miss led us to change Ge's PAW file, the first group was 0.29 eV (26.6%) off, and the first misses. 49 more measured values have no calculated one. A measured peak's assignment to a bonding is itself often inferred, and some were measured on another shell, as Ga's and Ge's 3d. Of the shifts in the first two groups, O's 12 were 0.50 eV (32.1%) off. As a test of the frozen core, HSE06's shifts between gas molecules were set against all-electron ΔSCF in PySCF: O 1s was, on average over 15 shifts, 0.02 eV (1%) off. Each value is one atom's, in one small model, and atoms of one bonding differ by a few tenths of an eV in a glass. The core is frozen but for the hole."], "members": [{"member": "O225 in a stack of amorphous Al₂O₃ on β-Ga₂O₃(-201), 1.1 Å into the amorphous Al₂O₃ from interface 2", "note": "The Al₂O₃ has partly ordered, following the crystal, with its O in five planes, so it is no true glass, though its band edges are taken as the glass's.", "HSE06": 0.78, "r²SCAN": 0.82, "PBEsol": 0.78}, {"member": "O268 in a stack of amorphous Al₂O₃ on β-Ga₂O₃(-201), 1.0 Å into the amorphous Al₂O₃ from interface 1", "note": "The Al₂O₃ has partly ordered, following the crystal, with its O in five planes, so it is no true glass, though its band edges are taken as the glass's.", "HSE06": 0.27, "r²SCAN": 0.3, "PBEsol": 0.26}], "agreement": {"margin": 0.1, "all methods": {"on_each_member's_sign": {"agree": 2, "disagree": 0}, "on_each_pair's_order": {"agree": 1, "disagree": 0}}, "r²SCAN against HSE06": {"on_each_member's_sign": {"agree": 2, "disagree": 0}, "on_each_pair's_order": {"agree": 1, "disagree": 0}, "mean_difference": 0.035, "mean_absolute_difference_as_percent_of_the_mean_size": 6.7, "mean_absolute_difference_in_changes_between_members_as_percent_of_their_mean_size": 2.0}, "PBEsol against HSE06": {"on_each_member's_sign": {"agree": 2, "disagree": 0}, "on_each_pair's_order": {"agree": 1, "disagree": 0}, "mean_difference": -0.005, "mean_absolute_difference_as_percent_of_the_mean_size": 1.0, "mean_absolute_difference_in_changes_between_members_as_percent_of_their_mean_size": 2.0}}}]}